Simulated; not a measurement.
{"step": "AlH2(Me-amd)* → AlH(Me-amd)* + H*", "abbreviations": {"Me-amd": "N,N'-dimethylacetamidinate, C4H9N2"}, "face": "Ru(0001)", "about": "Part of a network of reactions for the thermal atomic layer deposition of Ru on itself. The slab was cut from the crystal at rev-vdW-DF2's lattice (a = 2.711, c = 4.276 Å), and is 6.4 Å thick, with its lowest 50% of atoms held. In rev-vdW-DF2's tests of this slab with Cl, CO and an adatom, a finer k-mesh than the energies' moved an energy of adsorption by up to 0.01 eV (0.5%), a wider cell (where the site was the same) by 0.01 eV (0.6%), and more held layers by 0.07 eV (3.3%), where the percentages are of those energies' mean size.", "method": "Plane-wave PAW DFT in our DFT code. rev-vdW-DF2 made the structures and vibrations, from starts that learned potentials proposed, and r²SCAN+rVV10, optB88-vdW and RPBE are single points on those structures. optB88-vdW is close kin to rev-vdW-DF2, so their agreement shows little, and RPBE has no dispersion, so it binds large fragments too weakly. A star marks what is adsorbed. Each fragment is alone in its cell on a clean face, where a film that grows is crowded and rough. Energies are electronic, with no zero-point energy unless they say so. The slab is Ru64, with its lowest 32 atoms held, in a cell of 1.02 nm² by 25 Å, with a dipole correction. Its k-mesh is 2×2 shifted for structures and 3×3 shifted for energies, which are extrapolated from a Gaussian smearing of 0.2 eV. Each energy had a search for lower electronic states. rev-vdW-DF2's also tested for a magnet, and the other methods have spin only where it found one. Wavenumbers are with the slab held still, so by the reduced mass the stretch of a bond to one of its atoms is too low, by up to about half where that atom is much the lighter. Reactants and products are each at their lowest found, and apart, from runs that aren't among those timed here. Free molecules and solids were relaxed in rev-vdW-DF2 too, in cells and meshes of their own, and each method has one cutoff for them and the slab. Atoms count as bonded within 1.22 times the sum of their covalent radii plus 0.1 Å, and hollows of different stacking aren't told apart.", "search": "The learned potential PET-MAD began 18 scans and 40 guesses with the bonds half made, and refined the lowest, which it also tried at 24 other places. Another learned potential climbed from 32 copies of the lowest tops. DFT tried 3 of the lowest paths, and a lower one may exist. Moves between sites and conformers are taken to be faster than the step. One calculator jumped between all these structures, which is the likely cause of any warning on its trajectory's energy.", "known_errors": ["Against 15 barriers of small molecules on Ru, Rh, Ir and NiAl, derived from measurements (three are those of functionals that match molecular beams, one of them RPBE), the mean absolute error was 0.41 eV (46% of the mean size) in rev-vdW-DF2, 0.50 (55%) in r²SCAN+rVV10, 0.35 (39%) in optB88-vdW and 0.16 (18%) in RPBE. On average rev-vdW-DF2 put the 7 from the gas 0.56 eV (77%) too low, the 5 splittings on the surface 0.29 eV (31%) too low and the 3 recombinations 0.28 eV (22%) too high. In rev-vdW-DF2, 29 differences between them of over 0.2 eV (0.87 on average) were 58% off, and 86% had the right sign. So rev-vdW-DF2 missed our pass mark (0.2 eV and 25%, with differences under 50% off and 85% right in sign). RPBE met it. Trends between faces are barely tested. No measured case had a halogen, a precursor or a large ligand, or was on Mo or a silicide.", "In all 26 whole reactions that were checked against tabulated enthalpies (of metal halides, carbonyls and RuO₄), all four methods put the way from the gaseous precursor to the film too far uphill, by a mean 1.6 to 1.9 eV a molecule (47% to 57% of the mean size). Their spread doesn't show this error, and how it's shared among the steps is unknown.", "A random 162 steps were searched again on PET-MAD alone, about three times as hard and from another seed. In rev-vdW-DF2 its top was over 0.1 eV lower (about 14% of a typical barrier) in 24, and that much higher in 11. Only 10 of the lower ones were converged saddles that lead to the products, and those were at most 0.5 eV lower.", "As a test of the program alone, VASP made r²SCAN+rVV10 single points on the same structures for 1099 steps of smaller fragments without spin. Its barriers differed from our DFT code's by a mean 0.004 eV (0.6% of their mean size), and by at most 0.03."], "outcome": "The top is a saddle that was converged on DFT's forces, with a negative curvature along its mode. DFT relaxations from its two sides gave the structures before and after it. Those could stop at 0.05 eV/Å, so either may be a shelf and no true minimum.", "top_above_the_reactants_eV": {"rev-vdW-DF2": 0.03, "r²SCAN+rVV10": 0.05, "optB88-vdW": 0.05, "RPBE": 0.05, "range": "0.02 eV, of values near zero (0.02 eV without RPBE)"}, "top_above_the_free_molecule_eV": {"rev-vdW-DF2": -3.57, "r²SCAN+rVV10": -4.04, "optB88-vdW": -3.46, "RPBE": -2.58, "range": "1.46 eV, 43% of their mean size (0.58 eV without RPBE)", "signs": "agree"}, "reaction_energy_eV": {"rev-vdW-DF2": -0.11, "r²SCAN+rVV10": -0.1, "optB88-vdW": -0.09, "RPBE": -0.02, "range": "0.09 eV, of values near zero (0.02 eV without RPBE)", "signs": "too near zero to tell"}, "rates": {"about": "By transition-state theory, at kT/h over the highest in free energy of the top and the two sides, with no tunnelling, diffusion or count of equivalent paths. Where two fragments meet, a constant is per site, and is to be multiplied by both coverages. The adsorbate's atoms vibrate harmonically on a rigid slab, with imaginary modes and those under 50 cm⁻¹ raised to that, which understates the entropy of what is loosely bound.", "°C": [200, 300, 400], "forward": {"rev-vdW-DF2_zero_point_change_to_the_top_eV": -0.05, "rev-vdW-DF2_prefactor_over_the_top_at_300_°C_per_s": "1.0e+13", "log10_rate_constant_per_s": {"rev-vdW-DF2": [13.0, 13.1, 13.1], "r²SCAN+rVV10": [13.0, 13.0, 13.1], "optB88-vdW": [13.0, 13.0, 13.1], "RPBE": [12.8, 12.9, 12.9], "range": [0.2, 0.2, 0.2], "range_without_RPBE": [0.0, 0.1, 0.0]}}, "backward": {"rev-vdW-DF2_zero_point_change_to_the_top_eV": -0.05, "rev-vdW-DF2_prefactor_over_the_top_at_300_°C_per_s": "2.5e+13", "log10_rate_constant_per_s": {"rev-vdW-DF2": [12.1, 12.4, 12.7], "r²SCAN+rVV10": [12.3, 12.5, 12.7], "optB88-vdW": [12.4, 12.6, 12.8], "RPBE": [13.0, 13.1, 13.1], "range": [0.9, 0.7, 0.4], "range_without_RPBE": [0.3, 0.2, 0.1]}}, "from_the_gas": {"about": "Of an ideal gas that is trapped at every collision, and then either leaves or takes this step, on 15 sites a nm².", "collisions_per_site_and_s_at_10_Pa": [7600.0, 6900.0, 6300.0], "log10_chance_per_collision": {"rev-vdW-DF2": [0.0, 0.0, 0.0], "r²SCAN+rVV10": [0.0, 0.0, 0.0], "optB88-vdW": [0.0, 0.0, 0.0], "RPBE": [0.0, 0.0, 0.0], "range": [0.0, 0.0, 0.0], "range_without_RPBE": [0.0, 0.0, 0.0]}}}, "in_rev-vdW-DF2": {"apart": {"AlH2(Me-amd)*": "Al to 3 Ru; H to 1 Ru (×2)", "AlH(Me-amd)*": "Al to 3 Ru; H to 1 Ru", "H*": "H to 3 Ru"}, "along_the_path": {"before": {"eV_against_the_top_on_the_structures_mesh": -0.03, "parting_Al1–H17_Å": 1.93, "bonded": "Al to 3 Ru; H to 1 Ru (×2)"}, "top": {"eV_against_the_top_on_the_structures_mesh": 0.0, "parting_Al1–H17_Å": 2.35, "bonded": "Al to 3 Ru; H to 1 Ru (×2)"}, "after": {"eV_against_the_top_on_the_structures_mesh": -0.16, "parting_Al1–H17_Å": 3.34, "bonded": "Al to 3 Ru; H to 3 Ru; H to 1 Ru"}}, "at_the_top": {"bonds_to_the_slab_Å": {"Al1–Ru(s)": [2.46, 2.51, 3.01], "H17–Ru(s)": [1.68], "H18–Ru(s)": [1.69]}, "own_bonds_Å": {"Al1–N6": 1.93, "C2–N6": 1.44, "Al1–C7": 2.35, "N6–C7": 1.34, "C7–C8": 1.5, "Al1–N12": 1.93, "C7–N12": 1.34, "N12–C13": 1.44, "Al1–H18": 1.91}, "bader_charge_e": 0.7, "bader_charges_e": {"Al1": 2.16, "C2": 0.37, "N6": -1.36, "C7": 0.98, "C8": 0.01, "N12": -1.36, "C13": 0.37}, "work_function_eV": {"clean": 5.3, "with_it": 3.65}, "d_band_centre_of_the_bonded_atoms_when_clean_eV": -1.46, "largest_move_of_a_slab_atom_Å": 0.08, "wavenumbers_cm-1": "408i 27 30 41 58 73 91 100 117 138 154 188 193 247 259 273 315 350 509 558 584 589 768 801 936 1011 1067 1087 1107 1127 1140 1259 1349 1385 1404 1417 1428 1441 1443 1444 1447 1500 1515 1693 1701 2894 2897 2942 2943 2949 2992 2993 3016 3047", "structure_Å": "Al1 0.00 0.00 2.09; C2 -1.84 1.57 4.19; H3 -2.40 1.98 3.33; H4 -2.57 1.03 4.83; H5 -1.44 2.42 4.76; N6 -0.81 0.70 3.69; C7 0.17 0.16 4.42; C8 0.32 0.33 5.90; H9 -0.66 0.43 6.38; H10 0.90 1.24 6.11; H11 0.86 -0.52 6.34; N12 1.01 -0.53 3.64; C13 2.18 -1.24 4.09; H14 2.91 -0.57 4.58; H15 2.68 -1.68 3.21; H16 1.93 -2.06 4.78; H17 0.73 2.15 1.47; H18 -1.16 -1.46 1.70; Ru(s) -0.92 -1.16 0.06; Ru(s) 0.49 1.29 0.05; Ru(s) 1.86 -1.13 0.01"}}, "notes": ["No barrier was sought between the gas and its adsorbed state."], "run_times": ["a search for a fragment's poses with the learned potential PET-MAD (82 atoms): 726 s on 16 vCPUs (AMD EPYC).", "a search for a step's saddles with the learned potential PET-MAD (82 atoms): 914 s on 16 vCPUs (Intel Xeon).", "rev-vdW-DF2 search for a saddle and its ends in our DFT code, with the learned potential PET-MAD choosing the steps, 2 runs (82 atoms): 375 to 434 s each on 16 vCPUs (AMD EPYC).", "rev-vdW-DF2 relaxation of a slab in our DFT code (64 atoms): 29 s on 16 vCPUs (AMD EPYC).", "rev-vdW-DF2 single point on a slab in our DFT code, with a search for lower electronic states, 3 runs (64 to 82 atoms): 18 to 319 s each on 16 vCPUs (AMD EPYC).", "r²SCAN+rVV10 single point on a slab in our DFT code, with a search for lower electronic states, 2 runs (64 to 82 atoms): 115 to 323 s each on 16 vCPUs (AMD EPYC, Intel Xeon).", "optB88-vdW single point on a slab in our DFT code, with a search for lower electronic states, 2 runs (64 to 82 atoms): 35 to 43 s each on 16 vCPUs (AMD EPYC).", "RPBE single point on a slab in our DFT code, with a search for lower electronic states, 2 runs (64 to 82 atoms): 31 to 102 s each on 16 vCPUs (AMD EPYC, Intel Xeon).", "searches for saddles and their ends with a learned potential, and not DFT (82 atoms): 28 s on one shared H100.", "rev-vdW-DF2 force constants of an adsorbate by finite differences in our DFT code, 3 runs (82 atoms): 622 to 855 s each on 16 vCPUs (AMD EPYC)."]}